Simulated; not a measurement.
{"material": "amorphous Ge₃₀Te₄₀Se₃₀", "nominal_atomic_percent": {"Ge": 30.0, "Se": 30.0, "Te": 40.0}, "how_its_cells_were_made": "A learned potential (a NEP) cooled 6 melts of about 100 atoms (starting temperature 1200 K) at 0.7 K/ps, under 0.3 GPa, and another, PET-MAD, annealed them. VASP, in r²SCAN+rVV10 without spin, then relaxed each glass's atoms and volume at 0 K. The melts were cooled under a load, which was chosen to bring six trial glasses near their measured densities. So fast a quench leaves more disorder than a real glass has, and the composition may really crystallise or unmix.", "cell": "Number 4 of 6. One cell's values scatter about the glass's.", "atoms_in_the_cell": {"Ge": 30, "Se": 30, "Te": 40}, "structure": {"method": "A learned potential's quench, last relaxed in r²SCAN+rVV10 by our DFT code.", "cubic_cell_side_angstrom": 14.8, "positions_angstrom": {"Ge": [[6.28, 9.78, 1.7], [6.92, 13.29, 11.11], [9.33, 11.01, 2.77], [2.22, 11.65, 0.15], [7.13, 3.77, 2.83], [9.88, 12.36, 12.4], [11.74, 3.87, 1.6], [10.3, 13.19, 10.1], [3.68, 0.38, 0.7], [0.11, 5.52, 4.42], [11.88, 5.26, 5.95], [8.67, 5.77, 8.1], [12.98, 10.76, 11.04], [5.23, 8.69, 8.79], [0.33, 3.97, 2.54], [2.54, 10.08, 2.1], [10.04, 4.26, 11.16], [3.93, 14.51, 6.22], [4.92, 5.41, 7.24], [1.08, 8.44, 14.21], [13.51, 10.97, 1.32], [7.77, 7.13, 11.27], [7.65, 0.43, 4.55], [3.71, 5.06, 3.76], [12.99, 6.86, 10.18], [6.87, 7.13, 14.59], [0.75, 5.64, 7.95], [8.58, 3.92, 4.86], [13.99, 13.51, 8.57], [4.31, 11.71, 8.9]], "Se": [[2.07, 7.83, 1.47], [11.79, 11.15, 13.13], [4.54, 13.13, 10.86], [12.93, 6.79, 4.28], [5.57, 7.61, 6.67], [14.25, 8.7, 11.08], [5.58, 5.57, 2.35], [8.92, 7.8, 9.3], [7.88, 7.86, 2.15], [2.16, 10.22, 13.06], [4.35, 1.12, 8.11], [7.92, 2.07, 6.24], [14.31, 4.93, 9.84], [13.63, 8.95, 14.73], [4.1, 12.99, 14.47], [4.6, 3.76, 5.53], [6.42, 10.69, 8.36], [10.05, 5.0, 0.38], [2.97, 13.99, 2.72], [7.59, 11.72, 1.31], [2.62, 3.82, 2.04], [13.07, 2.83, 12.29], [5.49, 7.73, 10.95], [14.77, 4.06, 6.3], [12.41, 7.57, 7.95], [12.37, 1.6, 1.04], [0.15, 12.74, 0.43], [6.71, 4.48, 8.5], [5.23, 9.04, 14.57], [10.31, 4.18, 8.77]], "Te": [[8.17, 13.98, 8.9], [0.39, 0.92, 7.86], [8.91, 8.33, 13.28], [0.31, 10.28, 3.55], [13.8, 5.15, 0.71], [3.66, 5.27, 13.57], [7.7, 11.0, 12.13], [10.08, 14.31, 4.8], [10.61, 2.02, 12.38], [12.13, 0.2, 9.67], [8.14, 10.56, 5.03], [14.11, 1.54, 2.92], [4.6, 10.05, 3.68], [10.25, 9.29, 6.15], [0.36, 12.26, 10.58], [13.15, 12.03, 6.57], [0.21, 12.89, 4.57], [9.26, 6.5, 5.62], [2.86, 9.54, 9.35], [2.71, 12.34, 6.94], [6.2, 1.33, 2.57], [11.05, 3.2, 4.1], [3.06, 5.31, 9.05], [2.44, 0.44, 9.66], [2.26, 6.95, 4.84], [11.22, 10.91, 9.12], [1.39, 1.48, 14.17], [3.13, 2.85, 12.43], [8.38, 3.05, 0.7], [14.3, 0.59, 12.1], [7.28, 0.47, 12.9], [1.31, 6.42, 12.6], [10.26, 8.79, 1.78], [11.2, 12.81, 2.77], [7.62, 4.63, 11.96], [9.42, 14.12, 14.27], [0.06, 8.11, 7.42], [11.53, 6.17, 12.16], [2.55, 1.02, 4.43], [6.11, 13.36, 5.47]]}}, "density": {"method": "The volume that VASP's r²SCAN+rVV10 gave after the learned potential's quench.", "known_error": "It was about 4% under the measured density in 32 chalcogenide glasses and films.", "g_per_cm3": 4.94}, "thermal_conductivity": {"method": "Calculated by the harmonic theory of Allen and Feldman, in r²SCAN+rVV10 without spin, by our plane-wave PAW DFT code. That relaxed the cell's atoms again at its volume, to 0.003 eV/Å, and found its force constants by perturbation theory, at 300 eV and Γ. They were interpolated to 4×4×4 wavevectors, with the long-ranged forces of the Born charges. A mode's diffusivity sums its couplings to the others by the heat flux, and we gave that sum's delta function a Gaussian's standard deviation of 0.33 meV, which is four spacings of the lower half of the modes. The modes have Bose–Einstein statistics, and the structure is frozen at every temperature. Anharmonicity, the long free paths of sound waves, any electrons' heat and a film's interfaces are left out.", "known_error": "It usually reads low, and it failed its check on changes. For about 35 chalcogenide glasses and films at room temperature, it gave a median of about 0.75 of the measured value, and 0.6 to 1.15 for eight in ten. Most bulk selenides read about 0.7, as did Ge₂Sb₂Te₅, the best-measured film, while one laboratory's films and two Te-rich glasses mostly read high. It followed the changes among bulk Ge–Ga–Se glasses, but among like tellurides it did worse than assuming none. Other temperatures are unchecked, and many such glasses soften or crystallise below 600 K.", "at_300_k_w_per_m_k": 0.122, "along_x_y_and_z_at_300_k_w_per_m_k": [0.135, 0.114, 0.118], "by_temperature_w_per_m_k": {"100 K": 0.114, "150 K": 0.119, "200 K": 0.121, "250 K": 0.122, "300 K": 0.122, "400 K": 0.123, "500 K": 0.123, "600 K": 0.123}, "notes_on_the_results": {"cautions": ["It had an imaginary mode of 9.4 cm⁻¹ at Γ, and was pushed along that and relaxed again."]}}, "dielectric_response": {"method": "Perturbation theory in r²SCAN+rVV10 by our DFT code, on one shifted k-point, with the ions' part from the harmonic modes at Γ. One soft mode can dominate that part in a cell.", "known_error": "These weren't checked against measurements, and defect levels in a quenched cell's gap can inflate them. In 99 chalcogenide cells the electronic constant was a median 6% above that of a method in VASP, and the static one 9%.", "electronic_dielectric_constant": 11.0, "static_dielectric_constant": 17.2, "mean_born_charges_e": {"Ge": 2.1, "Se": -1.52, "Te": -0.43}}, "run_times": ["r²SCAN+rVV10 relaxation, perturbation theory with a field and Allen–Feldman sums in our DFT code (100 atoms): 2,427 s on 16 vCPUs (AMD EPYC)."]}